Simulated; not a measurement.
{"formula": "C9H11FN2O5", "space_group": "P2_1", "property": "spin–orbit splittings at the band edges", "method": {"name": "r²SCAN with spin–orbit coupling", "program": "dft", "known_error": "In our tests on 11 semiconductors with no atom heavier than tellurium, r²SCAN's split-off energies were typically 5% under the measured ones (in Carrier and Wei, arXiv:cond-mat/0403409), while its gaps are usually too narrow, and its spin splittings have had only one test against measurement (Sakano et al., arXiv:1205.3005)."}, "notes": ["The bands, and so the gap, were made self-consistent with spin–orbit coupling, with no atom moved.", "Coordinates of k are in the reciprocal axes of the conventional cell.", "The remaining notes are on the crystal's structure and ground state.", "In a crystal of molecules, the gap in r²SCAN+rVV10 was typically 35 to 45% narrower than by G₀W₀ in our tests."], "values": {"r²SCAN_gap_without_the_coupling_eV": 3.73, "r²SCAN_gap_with_the_coupling_eV": 3.73, "valence_top_at": "zone-boundary point k = (0.5, 0, 0)", "conduction_bottom_at": "zone-boundary point k = (0.5, 0, −0.5)", "valence_spin_splitting_meV": 0, "valence_spin_splitting_coefficient_α_eV_Å": "under 0.05", "conduction_spin_splitting_meV": 0, "conduction_spin_splitting_coefficient_α_eV_Å": "under 0.05"}, "structure": {"cell": {"a": 6.193, "b": 7.239, "c": 10.771, "beta": 93.34}, "sites": [["C", "2a", 0.047, 0, 0.1499], ["C", "2a", 0.0802, 0.6698, 0.1433], ["C", "2a", 0.2082, 0.4273, 0.5659], ["C", "2a", 0.2255, 0.2423, 0.6321], ["C", "2a", 0.2231, 0.027, 0.0843], ["C", "2a", 0.2415, 0.3034, 0.7687], ["C", "2a", 0.3167, 0.7489, 0.6447], ["C", "2a", 0.3313, 0.8714, 0.0369], ["C", "2a", 0.3635, 0.5447, 0.6457], ["H", "2a", 0.0466, 0.6136, 0.8172], ["H", "2a", 0.0874, 0.1519, 0.6099], ["H", "2a", 0.16, 0.7801, 0.6817], ["H", "2a", 0.2443, 0.4204, 0.468], ["H", "2a", 0.2809, 0.164, 0.0649], ["H", "2a", 0.314, 0.7968, 0.5485], ["H", "2a", 0.329, 0.2011, 0.8269], ["H", "2a", 0.3406, 0.5856, 0.0479], ["H", "2a", 0.4535, 0.0548, 0.6511], ["H", "2a", 0.4715, 0.8362, 0.8009], ["H", "2a", 0.472, 0.0222, 0.3828], ["O", "2a", 0.0216, 0.5154, 0.1724], ["O", "2a", 0.3508, 0.4719, 0.7712], ["O", "2a", 0.4243, 0.1675, 0.6008], ["O", "2a", 0.4854, 0.8482, 0.7114], ["O", "2a", 0.4853, 0.8788, 0.9671], ["N", "2a", 0.0284, 0.3285, 0.824], ["N", "2a", 0.2563, 0.7012, 0.0733], ["F", "2a", -0.0043, 0.4935, 0.5737]], "relaxed_in": "r²SCAN+rVV10", "starting_structure": "a measured one from the Crystallography Open Database"}, "ground_state": {"method": "r²SCAN+rVV10", "program": "dft", "energy_above_hull_meV_per_atom": 245, "magnetic_order": "none"}, "notes_on_the_results": {"notes": ["Without the coupling, neither edge is a threefold level that lies clear of the other bands, so no split-off energy is given.", "Spins at the valence edge: the band's two branches lie within 1 meV of each other. Near the zone-boundary point k = (0.5, 0, 0) they have no splitting that is linear in k, or one with a coefficient under 0.05 eV Å.", "Spins at the conduction edge: the band's two branches lie within 1 meV of each other. Near the zone-boundary point k = (0.5, 0, −0.5) they have no splitting that is linear in k, or one with a coefficient under 0.05 eV Å."]}, "run_times": {"this_property": ["r²SCAN single point, 2 runs (56 atoms): 11 s (24 k-points) and 14 s (80 k-points) on 16 vCPUs.", "r²SCAN single point with band energies, 3 runs (56 atoms, 24 k-points): from 22 s (bands at 20 k-points) to 50 s (bands at 74 k-points) on 16 vCPUs (Intel Xeon), summing to 1.7 min.", "r²SCAN+SOC single point with band energies (56 atoms, 24 k-points, with a search for the band edges over many further k-points): 1.8 min on 16 vCPUs (AMD EPYC).", "Together these used 64 vCPU-minutes."]}}